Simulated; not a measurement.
{"material": "amorphous Al₄₅Mg₂₉Hf₁₄Si₁₂ oxide", "family": "amorphous high-κ oxides", "design": {"base": "Al", "second": "Hf", "second_percent": 14, "third": "Si", "third_percent": 12, "fourth": "Mg", "fourth_percent": 29, "nitrogen": 0}, "nominal_atomic_percent": {"Al": 18.11, "Hf": 5.63, "Mg": 11.67, "O": 59.76, "Si": 4.83}, "method": "One cell of this glass, which learned potentials quenched from the melt and DFT then relaxed. One cell's values scatter about the glass's. Springs kept the hot anions from pairing. So fast a quench leaves more disorder than a real glass has, and the composition may really crystallise or unmix. VASP then calculated the cells in r²SCAN+rVV10 at one k-point, without spin. A cell counts as relaxed if no force is over 0.15 eV/Å. A learned potential proposes how the ions follow a strain or a field, and directions in which it slides are pinned. That can leave one cell's modulus a fifth too high. The moduli are Voigt's averages, an upper bound. Neighbours are counted within 1.32 times the cation's usual distance to its three nearest anions, and their means are over the cations. The mean bond length averages each kind of bond's median. The formation energy is from the elements' crystals and molecules, whose runs had their own cutoff and k-meshes, with no correction. The electrons' responses are plain r²SCAN's. The spectrum is of independent electrons on a finer mesh, with the empty bands raised by HSE06's shift. Tauc's line is fitted where α is 30,000 to 200,000 per cm, and no gap is given where it ends well below the cells' lowest transitions. The index is at 633 nm, from ε∞ in a finite field, with that spectrum's dispersion.", "check_against_measurements": {"summary": "Against measurements on dense films and bulk glasses of oxides and oxynitrides, this method's mean error, and its root-mean-square error in a change, were: density 1% low and 5% (45 cases); Young's modulus 18% low and 21% (29 cases); index 1% high and 3% (34 cases); dielectric constant κ 3% low and 37% (76 cases); Tauc gap 13% low and 23% (31 cases, and 1 with no value). Over amorphous materials of all sorts, they were 1% high and 2% for 50 bond lengths, and 1% high and 13% for 53 coordination numbers. No formation energy or thermal conductivity was compared.", "properties": {"density": {"bar": "met", "least_change_taken_as_resolved": "12%"}, "Young's modulus": {"bar": "missed, with an error in a change of 21% (23% among films), against a bar of 11% and 64% for predicting no change", "least_change_taken_as_resolved": "26%"}, "refractive index": {"bar": "missed, with an error in a change of 4.1% among films, against a bar of 3.5% and 19% for predicting no change", "least_change_taken_as_resolved": "7%"}, "dielectric constant κ": {"bar": "missed, with an error in a change of 37% (45% among films), against a bar of 15% and 90% for predicting no change", "least_change_taken_as_resolved": "57%"}, "Tauc gap": {"bar": "missed, with an error in a change of 23%, against a bar of 9% and 39% for predicting no change", "least_change_taken_as_resolved": "26%"}, "mean bond length": {"bar": "missed, with an error in a change of 2.7% among films, against a bar of 2% and 22% for predicting no change", "least_change_taken_as_resolved": "4%"}, "mean coordination number": {"bar": "missed, with an error in a change of 13% (15% among films), against a bar of 10% and 69% for predicting no change", "least_change_taken_as_resolved": "17%"}}}, "atoms_in_the_cell": {"Al": 18, "Hf": 6, "Mg": 12, "O": 59, "Si": 4}, "density_g_per_cm3": 4.208, "youngs_modulus_gpa": 142.548, "mean_coordination": 4.875, "mean_bond_length_angstrom": 1.913, "formation_energy_ev_per_atom": -3.221, "static_dielectric_constant": 10.296, "refractive_index": 1.718, "tauc_gap_ev": 5.993, "bulk_modulus_gpa": 122.804, "shear_modulus_gpa": 54.552, "electronic_dielectric_constant": 2.9, "hse06_gap_between_levels_at_gamma_ev": 5.263, "failures": [], "structure_from_the_learned_potential": {"cubic_cell_side_angstrom": 10.471, "positions_angstrom": {"Al": [[7.824, 2.035, 8.5], [6.162, 9.855, 7.669], [3.833, 10.126, 6.409], [0.666, 0.854, 8.901], [5.049, 6.654, 0.605], [1.349, 8.791, 6.958], [2.299, 3.091, 8.307], [10.039, 2.035, 6.544], [4.006, 9.722, 2.053], [5.181, 2.191, 6.87], [8.84, 4.784, 7.082], [2.69, 4.859, 5.4], [1.921, 9.479, 3.861], [0.16, 4.388, 1.376], [4.25, 7.224, 6.444], [6.016, 4.849, 7.61], [6.798, 8.373, 1.63], [8.926, 9.411, 5.778]], "Hf": [[3.288, 4.268, 1.068], [2.775, 6.071, 8.631], [6.679, 1.844, 1.803], [4.097, 1.901, 3.666], [8.467, 9.765, 9.569], [9.863, 8.912, 2.399]], "Mg": [[10.141, 6.955, 4.969], [9.666, 1.004, 3.933], [1.868, 6.977, 2.485], [8.435, 7.442, 7.452], [1.44, 8.943, 10.242], [3.895, 1.248, 9.579], [4.517, 9.075, 9.814], [4.728, 7.094, 3.449], [8.071, 5.495, 1.785], [1.712, 1.252, 1.265], [9.401, 1.521, 0.858], [5.485, 4.416, 4.522]], "O": [[3.97, 2.555, 8.055], [6.591, 5.863, 3.94], [0.986, 2.139, 7.534], [6.403, 8.279, 3.381], [3.23, 8.364, 3.053], [8.734, 7.089, 2.978], [5.813, 2.906, 3.278], [3.943, 6.184, 5.052], [9.124, 7.807, 9.338], [4.313, 10.259, 8.149], [5.331, 0.477, 2.331], [4.494, 1.095, 5.633], [1.144, 6.993, 9.403], [6.702, 3.612, 8.835], [9.319, 0.918, 8.458], [3.042, 2.595, 2.044], [9.686, 5.527, 0.35], [5.824, 3.717, 6.3], [8.754, 3.061, 7.281], [6.795, 6.742, 0.939], [1.174, 5.21, 4.536], [3.154, 10.132, 0.485], [8.115, 7.604, 5.453], [2.351, 4.607, 7.127], [7.437, 5.772, 7.395], [0.626, 0.041, 2.853], [5.102, 8.522, 1.182], [2.025, 1.749, 9.683], [10.419, 0.002, 0.032], [8.189, 9.311, 1.129], [6.518, 1.196, 7.557], [2.444, 4.351, 9.671], [6.458, 9.371, 9.37], [7.704, 1.371, 10.26], [9.663, 4.495, 2.878], [8.835, 9.596, 4.019], [5.088, 8.788, 6.338], [2.61, 7.513, 7.111], [9.711, 0.512, 5.855], [4.73, 6.042, 7.657], [3.831, 7.255, 9.88], [4.176, 5.88, 1.988], [0.736, 8.004, 1.284], [9.333, 5.135, 5.43], [5.027, 4.995, 10.247], [3.571, 3.576, 4.639], [7.866, 9.349, 7.304], [10.231, 8.252, 6.489], [2.277, 9.685, 5.682], [1.333, 9.752, 8.392], [1.67, 5.178, 1.716], [5.115, 2.485, 0.254], [3.045, 0.267, 3.289], [0.333, 2.736, 1.023], [9.899, 5.635, 8.152], [0.786, 8.064, 3.868], [8.436, 1.544, 2.526], [10.351, 2.773, 4.874], [7.169, 3.838, 1.017]], "Si": [[7.468, 7.219, 4.037], [10.078, 6.466, 9.534], [6.058, 3.753, 10.323], [10.268, 4.304, 4.374]]}}, "structure_relaxed_by_dft": {"cubic_cell_side_angstrom": 10.465, "positions_angstrom": {"Al": [[7.819, 2.04, 8.484], [6.155, 9.853, 7.669], [3.832, 10.125, 6.403], [0.674, 0.86, 8.892], [5.048, 6.637, 0.602], [1.347, 8.787, 6.955], [2.301, 3.09, 8.303], [10.036, 2.025, 6.545], [3.998, 9.709, 2.052], [5.177, 2.195, 6.864], [8.835, 4.78, 7.081], [2.69, 4.856, 5.393], [1.916, 9.479, 3.863], [0.164, 4.4, 1.377], [4.249, 7.225, 6.437], [6.009, 4.85, 7.609], [6.784, 8.372, 1.618], [8.917, 9.399, 5.782]], "Hf": [[3.286, 4.265, 1.062], [2.767, 6.065, 8.615], [6.681, 1.83, 1.805], [4.099, 1.897, 3.661], [8.457, 9.769, 9.559], [9.845, 8.924, 2.393]], "Mg": [[10.135, 6.957, 4.967], [9.656, 0.997, 3.939], [1.853, 6.976, 2.496], [8.424, 7.435, 7.455], [1.437, 8.94, 10.24], [3.89, 1.246, 9.576], [4.506, 9.057, 9.809], [4.725, 7.085, 3.443], [8.07, 5.494, 1.782], [1.711, 1.254, 1.263], [9.398, 1.548, 0.84], [5.486, 4.405, 4.509]], "O": [[3.974, 2.555, 8.056], [6.586, 5.862, 3.95], [0.994, 2.139, 7.524], [6.398, 8.274, 3.37], [3.225, 8.354, 3.055], [8.737, 7.087, 2.978], [5.822, 2.892, 3.282], [3.93, 6.183, 5.048], [9.123, 7.813, 9.337], [4.309, 10.248, 8.146], [5.33, 0.462, 2.323], [4.493, 1.098, 5.627], [1.15, 7.0, 9.399], [6.706, 3.601, 8.825], [9.326, 0.926, 8.459], [3.045, 2.592, 2.039], [9.683, 5.532, 0.355], [5.823, 3.719, 6.295], [8.753, 3.056, 7.268], [6.794, 6.736, 0.935], [1.174, 5.207, 4.527], [3.146, 10.121, 0.483], [8.104, 7.61, 5.459], [2.349, 4.602, 7.118], [7.435, 5.767, 7.4], [0.626, 0.048, 2.861], [5.084, 8.503, 1.183], [2.026, 1.75, 9.681], [10.411, 0.008, 0.048], [8.175, 9.307, 1.123], [6.512, 1.193, 7.547], [2.444, 4.348, 9.662], [6.445, 9.366, 9.372], [7.699, 1.377, 10.244], [9.655, 4.497, 2.874], [8.825, 9.586, 4.02], [5.091, 8.786, 6.337], [2.607, 7.512, 7.1], [9.705, 0.504, 5.859], [4.724, 6.045, 7.653], [3.826, 7.231, 9.879], [4.195, 5.855, 1.995], [0.728, 8.001, 1.286], [9.329, 5.139, 5.43], [5.028, 4.98, 10.239], [3.57, 3.571, 4.629], [7.863, 9.35, 7.317], [10.222, 8.244, 6.495], [2.274, 9.687, 5.681], [1.328, 9.747, 8.391], [1.676, 5.186, 1.712], [5.12, 2.467, 0.258], [3.041, 0.266, 3.276], [0.342, 2.748, 1.02], [9.894, 5.633, 8.153], [0.78, 8.069, 3.872], [8.447, 1.525, 2.515], [10.341, 2.77, 4.874], [7.173, 3.829, 1.019]], "Si": [[7.465, 7.22, 4.038], [10.075, 6.473, 9.534], [6.062, 3.737, 10.315], [10.258, 4.303, 4.372]]}}, "run_times": ["melt and quench on the learned potential PET-MAD-S 1.6 (with VASP's single points, to correct its pressure), 6 runs (97 to 102 atoms): 6,271 to 9,465 s each on 4 vCPUs (AMD EPYC).", "r²SCAN+rVV10 relaxation in VASP, 6 runs (97 to 102 atoms): 252 to 492 s each on 16 vCPUs (AMD EPYC, Intel Xeon).", "r²SCAN response to a field in VASP, 4 runs (97 to 102 atoms): 477 to 1,339 s each on 16 vCPUs (AMD EPYC, Intel Xeon).", "r²SCAN+rVV10 force constants in VASP, 4 runs (97 to 102 atoms): 557 to 876 s each on 16 vCPUs (AMD EPYC).", "r²SCAN+rVV10 elastic constants in VASP, 6 runs (97 to 102 atoms): 644 to 1,357 s each on 16 vCPUs (AMD EPYC, Intel Xeon).", "HSE06 levels in VASP, 4 runs (97 to 102 atoms): 94 to 210 s each on 16 vCPUs (AMD EPYC, Intel Xeon).", "r²SCAN optical spectrum in VASP, 4 runs (97 to 102 atoms): 314 to 1,259 s each on 16 vCPUs (AMD EPYC, Intel Xeon)."]}